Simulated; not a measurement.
{"formula": "Sr2AuGa4Ge3", "space_group": "P-4m2", "property": "electric field gradients and quadrupole couplings", "method": {"name": "r²SCAN", "program": "dft", "known_error": "These runs use's own PAW data, which differ from the ground state's."}, "notes": ["The gradients are for atoms at rest. Vzz is the tensor's principal value of largest size. A coupling is the size of eQVzz/h, for the isotope's tabulated quadrupole moment Q (Stone, IAEA, INDC(NDS)-0833, 2021). A site's number counts its element's sites in the structure's order.", "Spin–orbit coupling is left out, which can move the gradients at and beside Au. In our tests it moved some heavy elements' by next to nothing, and Bi's in Bi₂Se₃ by over half."], "caution": "Some of these results are doubtful; see the notes after them.", "values": {"sites": {"Sr": {"Vzz_1e21_V_per_m2": 1.6, "asymmetry": 0.46, "isotope": "87Sr", "quadrupole_coupling_size_MHz": 11.8, "highest_NQR_line_MHz": 1.94}, "Au": {"Vzz_1e21_V_per_m2": -15.4, "asymmetry": 0.0, "Vzz_axis": "along c", "isotope": "197Au", "quadrupole_coupling_size_MHz": 203, "highest_NQR_line_MHz": 102}, "Ga1": {"Vzz_1e21_V_per_m2": -4.16, "asymmetry": 0.0, "isotope": "69Ga", "quadrupole_coupling_size_MHz": 17.2, "highest_NQR_line_MHz": 8.6}, "Ga2": {"Vzz_1e21_V_per_m2": -3.99, "asymmetry": 0.0, "isotope": "69Ga", "quadrupole_coupling_size_MHz": 16.5, "highest_NQR_line_MHz": 8.24}, "Ga3": {"Vzz_1e21_V_per_m2": -3.67, "asymmetry": 0.8, "isotope": "69Ga", "quadrupole_coupling_size_MHz": 15.2, "highest_NQR_line_MHz": 8.36}, "Ge1": {"Vzz_1e21_V_per_m2": -13.0, "asymmetry": 0.0, "isotope": "73Ge", "quadrupole_coupling_size_MHz": 61.5, "highest_NQR_line_MHz": 10.3}, "Ge2": {"Vzz_1e21_V_per_m2": -2.14, "asymmetry": 0.18, "isotope": "73Ge", "quadrupole_coupling_size_MHz": 10.2, "highest_NQR_line_MHz": 1.69}}}, "structure": {"cell": {"a": 4.608, "c": 10.198}, "sites": [["Sr", "2g", 0, 0.5, 0.2451], ["Au", "1a", 0, 0, 0], ["Ga", "1c", 0.5, 0.5, 0.5], ["Ga", "1d", 0, 0, 0.5], ["Ga", "2g", 0, 0.5, 0.8747], ["Ge", "1b", 0.5, 0.5, 0], ["Ge", "2g", 0, 0.5, 0.6245]], "relaxed_in": "r²SCAN", "starting_structure": "a calculated one from the Alexandria database"}, "ground_state": {"method": "r²SCAN", "program": "dft", "energy_above_hull_meV_per_atom": 69, "magnetic_order": "none"}, "notes_on_the_results": {"notes": ["By Löwdin's projections in the DFT code, Au's d orbitals hold 9.59 electrons, and dxy + dx²−y² − (dxz + dyz)/2 − dz² is 0.00, with z along the axis of Vzz. These counts move charge from anions to cations, so they compare only between sites with like neighbours, and to about 0.03 electron. A positive imbalance makes Vzz more positive, but uneven p orbitals, which aren't counted, often outweigh it.", "The gradient at Au is less sure than the known error says. Those of linear gold(I) were 11 to 38% too small, and those of square-planar gold(III) up to 1.9 mm/s off, most of all where the measured one is near zero.", "At Sr, Ga1, Ga2, Ga3, Ge1 and Ge2, a coarser mesh of k-points may change the gradient by up to a quarter, or by 0.04 × 10²¹ V/m² where it is small.", "Where the asymmetry is near 1, Vzz's sign and axis say little."]}, "run_times": {"this_property": ["r²SCAN single point with electric field gradients (10 atoms, 1,800 k-points): 46 s on 4 vCPUs (Intel Xeon).", "r²SCAN single point with electric field gradients on a coarser k-mesh as a check (10 atoms, 968 k-points): 85 s on 4 vCPUs (Intel Xeon).", "r²SCAN single point (10 atoms, 432 k-points): 44 s on 4 vCPUs (AMD EPYC).", "Together these used 12 vCPU-minutes."]}}